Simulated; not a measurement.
{"formula": "CsCrP2O7", "space_group": "P2_1/c", "property": "electronic permittivity and Born charges", "method": {"name": "HSE06 perturbation theory, with the ions held, on the structure from r²SCAN+U (U = 1 eV on Cr), in its magnetic order", "program": "dft", "known_error": "In our tests of HSE06 on 15 magnetic insulators, beside four in which it gave no value or didn't finish, the electronic permittivity was typically 6% from the measured one, and no crystal's mean error was much over 10%, except in two compounds of Eu, whose values were 20 and 51% too high."}, "notes": ["The indices and the reflectance, at normal incidence, hold well below the gap and above the vibrations, and the polarisability is by Clausius and Mossotti's relation. A single permittivity is a mean over directions, and the single index and the reflectance follow from the mean electronic permittivity. The principal indices are listed lowest first, and the birefringence is their spread.", "Tensors have x along a and y in the plane of a and b, and a Born tensor is that of the atom at its site's listed position, with a row for each direction of the field. An element's sites are numbered in the structure's order.", "The structure's stability wasn't tested in HSE06.", "The remaining notes are on the crystal's structure and ground state.", "In our tests on oxides, the gap in r²SCAN with a U missed measured ones by 0.5 eV on average, and was about as often too wide as too narrow.", "r²SCAN+U can choose the wrong magnetic order, or give one to a crystal that really has none."], "structure": {"cell": {"a": 7.689, "b": 9.898, "c": 8.348, "beta": 104.98}, "sites": [["Cs", "4e", 0.197, 0.2049, 0.04], ["Cr", "4e", 0.2407, 0.6016, 0.2592], ["P", "4e", 0.1292, 0.5947, 0.8335], ["P", "4e", 0.4232, 0.6264, 0.6827], ["O", "4e", 0.0173, 0.0031, 0.7673], ["O", "4e", 0.0935, 0.738, 0.7652], ["O", "4e", 0.1548, 0.5846, 0.0172], ["O", "4e", 0.3151, 0.5459, 0.7964], ["O", "4e", 0.318, 0.6022, 0.5059], ["O", "4e", 0.3889, 0.0668, 0.7698], ["O", "4e", 0.434, 0.7255, 0.2361]], "relaxed_in": "r²SCAN+U (U = 1 eV on Cr)", "starting_structure": "a calculated one from the Materials Project"}, "values": {"electronic_permittivity": 2.85, "refractive_index": 1.69, "principal_refractive_indices": [1.678, 1.691, 1.695], "birefringence": 0.017, "reflectance_below_the_gap": 0.066, "electronic_polarisability_Å3_per_formula_unit": 14.0, "electronic_permittivity_tensor": [[2.83, 0, 0.02], [0, 2.87, 0], [0.02, 0, 2.84]], "born_charges_e": [{"site": "Cs", "mean": 1.39, "tensor": [[1.43, -0.03, 0.17], [-0.03, 1.36, 0.1], [0.17, 0.12, 1.39]]}, {"site": "Cr", "mean": 3.67, "tensor": [[3.36, -0.15, 0.07], [0.2, 3.86, -0.05], [0.15, 0.02, 3.77]]}, {"site": "P1", "mean": 3.87, "tensor": [[3.67, 0.59, 0.09], [0.36, 3.83, 0.09], [-0.64, -0.04, 4.11]]}, {"site": "P2", "mean": 3.87, "tensor": [[4.11, -0.34, -0.25], [-0.59, 3.63, 0.22], [0.26, 0.29, 3.88]]}, {"site": "O1", "mean": -1.88, "tensor": [[-2.21, 0.98, -0.52], [1.03, -1.99, 0.44], [-0.26, 0.25, -1.45]]}, {"site": "O2", "mean": -1.82, "tensor": [[-1.43, -0.56, 0.05], [-0.39, -2.7, 0.41], [0.06, 0.38, -1.32]]}, {"site": "O3", "mean": -1.82, "tensor": [[-1.02, -0.06, 0.05], [-0.07, -1.09, -0.04], [0.2, 0.06, -3.37]]}, {"site": "O4", "mean": -1.8, "tensor": [[-2.65, -0.16, 0.77], [-0.08, -1.29, 0.1], [0.92, 0.1, -1.45]]}, {"site": "O5", "mean": -1.81, "tensor": [[-1.11, 0.01, -0.15], [0.01, -1.13, -0.15], [-0.46, -0.26, -3.19]]}, {"site": "O6", "mean": -1.9, "tensor": [[-2.51, -0.98, -0.34], [-1.1, -1.99, -0.16], [-0.36, -0.09, -1.19]]}, {"site": "O7", "mean": -1.77, "tensor": [[-1.65, -0.65, 0.06], [-0.64, -2.5, 0.5], [-0.04, 0.46, -1.18]]}]}, "ground_state": {"method": "r²SCAN+U", "program": "dft", "energy_above_hull_meV_per_atom": 0, "magnetic_order": "antiferromagnetic"}, "run_times": {"this_property": ["HSE06 single point (44 atoms, 6 k-points, spin-polarised): 1.9 min on 16 vCPUs (Intel Xeon).", "HSE06 DFPT permittivity and Born charges with their ground state (44 atoms, 6 k-points, further k-points of its own for the field's response, spin-polarised): 9.9 min on 32 vCPUs (Intel Xeon).", "Together these used 5.8 vCPU-hours."]}}